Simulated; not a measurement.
{"formula": "La2Au4SnBi", "space_group": "P-3m1", "property": "Bader charges", "method": {"name": "r²SCAN, with Bader's analysis of the density", "program": "our DFT code", "known_error": "In our tests on over 100 crystals, our DFT code's and VASP's mean charges of an element differed by 0.01 e in the median, and by about 0.3 e at most, in perchlorates, where our DFT code's match a calculation with all the electrons."}, "notes": ["A Bader charge is not an oxidation state: in a salt it's usually smaller, and in an alloy it also counts how the atoms share the space.", "Our own script averages the atoms' charges, and gives any maximum of the density on a bond between two like atoms of a non-metal or metalloid to those atoms.", "Electrons between the atoms, as in an electride, count as an atom's unless the density has a maximum there.", "The values leave out spin–orbit coupling."], "structure": {"cell": {"a": 4.846, "c": 9.748}, "sites": [["La", "2d", "1/3", "2/3", 0.2497], ["Au", "2d", "1/3", "2/3", 0.614], ["Au", "2d", "1/3", "2/3", 0.9085], ["Sn", "1a", 0, 0, 0], ["Bi", "1b", 0, 0, 0.5]], "relaxed_in": "r²SCAN", "starting_structure": "a calculated one from the Open Quantum Materials Database"}, "values": {"mean_charges_e": {"La": 1.68, "Au": -0.85, "Sn": 0.11, "Bi": -0.06}, "mean_basin_volumes_Å3": {"La": 21.8, "Au": 25.0, "Sn": 25.8, "Bi": 28.7}}, "ground_state": {"method": "r²SCAN", "program": "our DFT code", "energy_above_hull_meV_per_atom": 14, "magnetic_order": "none"}, "run_times": {"this_property": ["Our DFT code, r²SCAN single point with Bader charges (8 atoms, 500 k-points): 22 s on 4 vCPUs (AMD EPYC)."]}}